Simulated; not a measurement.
{"material": "amorphous ZrO₂ on 4H-SiC", "family": "amorphous insulators on GaN and silicon carbide", "design": {"channel": "4H-SiC", "host": "Zr", "guest": null, "share": 0.1, "nitrogen": 0}, "what": "one periodic stack of amorphous ZrO₂ and 4H-SiC(0001), with two interfaces", "formula": "Zr31C120H24O74Si120", "method": "Quenched from the melt with the learned potential PET-MAD, and partly relaxed in r²SCAN with the channel's inner planes held. The barriers use this stack's line-up, HSE06 edges for the channel, and dielectric-dependent PBE0 edges for the vibrating glass. The channel is two mirrored halves, whose backs are capped with hydrogen and face each other across a gap.", "check_against_measurements": {"summary": "Barriers for holes were compared with 18 photoemission values from three groups, mostly of simple oxides on GaN. A change of insulator within one group's values was 0.63 eV off, against 1.03 eV for predicting no change, but among the metal oxides alone it was hardly better than predicting no change. Barriers for electrons failed the same check (1.6 eV off, no better than no change), and oxynitrides, the interface's own dipole and the other properties are unchecked.", "properties": {"barrier for holes": {"bar": "missed, with an error in a change of 0.63 eV, where 0.5 was allowed and predicting no change gives 1.03", "least_change_taken_as_resolved": "0.65 eV"}}, "failed": {"barrier for electrons": "an error in a change of 1.63 eV, against a bar of 0.50 and 1.60 for predicting no change"}}, "known_limit": "Against 12 measured cases on GaN and SiC, ten of this method's conduction edges were within about 0.8 eV, as often high as low. MgO's was about 3 eV too low, and that of an oxide of Al and Ti 1.5 eV too high. So a change in the barrier for electrons between insulators was no better than predicting none.", "caveats": ["By our own rule, a cell is partly crystallised if its cations' strongest Bragg peak is over half a perfect crystal's. Glassy ones have 0.15 to 0.4 of it, and some lie between.", "The hybrid's gaps of these glasses can miss those of real films by about 2 eV either way. Silica's is 9.9 eV against a measured 8.9 (Afanas'ev and Stesmans, 2000), and MgO's barriers on GaN are 2.3 eV for holes and 0.1 for electrons, against a measured 1.2 and 2.8 (Supardan and colleagues, 2019)."], "quench_ps": 13.8, "partly_crystallised": false, "strongest_bragg_peak_of_the_cations": 0.29, "barriers_ev": {"electrons": -0.018, "holes": 2.329}, "r2scan_gap_at_one_k_point_ev": 2.45, "largest_force_left_ev_angstrom": 0.082, "structure_from_learned_potential": {"lattice_angstrom": [[9.228, 5.328, 0.0], [-9.228, 5.328, 0.0], [0.0, 0.0, 43.965]], "sites_fractional": [["Si", 0.9996, 0.507, 0.6222], ["Si", 0.1639, 0.8367, 0.6247], ["Si", 0.9977, 0.002, 0.6243], ["Si", 0.1665, 0.3365, 0.6233], ["Si", 0.3333, 0.6662, 0.626], ["Si", 0.3325, 0.1686, 0.6239], ["Si", 0.4983, 0.501, 0.6229], ["Si", 0.6655, 0.8359, 0.6242], ["Si", 0.4992, 0.0036, 0.6244], ["Si", 0.6662, 0.3344, 0.623], ["Si", 0.8343, 0.6722, 0.6232], ["Si", 0.8321, 0.1692, 0.6228], ["C", 0.1691, 0.6714, 0.6101], ["C", 0.3319, 0.0016, 0.6098], ["C", 0.1646, 0.1684, 0.6097], ["C", 0.3323, 0.5011, 0.6092], ["C", 0.4979, 0.8345, 0.6105], ["C", 0.4997, 0.3346, 0.6091], ["C", 0.6656, 0.6688, 0.6093], ["C", 0.8328, 0.0026, 0.6093], ["C", 0.6665, 0.1687, 0.6089], ["C", 0.8316, 0.5035, 0.6088], ["C", 0.999, 0.8374, 0.6091], ["C", 0.9998, 0.337, 0.6092], ["Si", 0.1678, 0.668, 0.5667], ["Si", 0.3329, 1.0, 0.5667], ["Si", 0.1661, 0.1667, 0.5664], ["Si", 0.333, 0.5003, 0.5663], ["Si", 0.4992, 0.8332, 0.567], ["Si", 0.4998, 0.3333, 0.5662], ["Si", 0.6665, 0.6671, 0.5663], ["Si", 0.8333, 0.0003, 0.5663], ["Si", 0.6665, 0.1668, 0.5661], ["Si", 0.8328, 0.5006, 0.566], ["Si", 0.9999, 0.8343, 0.5662], ["Si", 0.0001, 0.3338, 0.5661], ["C", 0.1667, 0.5, 0.5518], ["C", 0.3333, 0.8333, 0.5518], ["C", 0.1667, 1.0, 0.5518], ["C", 0.3333, 0.3333, 0.5518], ["C", 0.5, 0.6667, 0.5518], ["C", 0.5, 0.1667, 0.5518], ["C", 0.6667, 0.5, 0.5518], ["C", 0.8333, 0.8333, 0.5518], ["C", 0.6667, 1.0, 0.5518], ["C", 0.8333, 0.3333, 0.5518], ["C", 0.0, 0.6667, 0.5518], ["C", 0.0, 0.1667, 0.5518], ["Si", 0.1667, 0.5, 0.5088], ["Si", 0.3333, 0.8333, 0.5088], ["Si", 0.1667, 1.0, 0.5088], ["Si", 0.3333, 0.3333, 0.5088], ["Si", 0.5, 0.6667, 0.5088], ["Si", 0.5, 0.1667, 0.5088], ["Si", 0.6667, 0.5, 0.5088], ["Si", 0.8333, 0.8333, 0.5088], ["Si", 0.6667, 1.0, 0.5088], ["Si", 0.8333, 0.3333, 0.5088], ["Si", 0.0, 0.6667, 0.5088], ["Si", 0.0, 0.1667, 0.5088], ["C", 0.1667, 0.6667, 0.4944], ["C", 0.3333, 0.0, 0.4944], ["C", 0.1667, 0.1667, 0.4944], ["C", 0.3333, 0.5, 0.4944], ["C", 0.5, 0.8333, 0.4944], ["C", 0.5, 0.3333, 0.4944], ["C", 0.6667, 0.6667, 0.4944], ["C", 0.8333, 0.0, 0.4944], ["C", 0.6667, 0.1667, 0.4944], ["C", 0.8333, 0.5, 0.4944], ["C", 0.0, 0.8333, 0.4944], ["C", 0.0, 0.3333, 0.4944], ["Si", 0.1667, 0.6667, 0.4515], ["Si", 0.3333, 0.0, 0.4515], ["Si", 0.1667, 0.1667, 0.4515], ["Si", 0.3333, 0.5, 0.4515], ["Si", 0.5, 0.8333, 0.4515], ["Si", 0.5, 0.3333, 0.4515], ["Si", 0.6667, 0.6667, 0.4515], ["Si", 0.8333, 0.0, 0.4515], ["Si", 0.6667, 0.1667, 0.4515], ["Si", 0.8333, 0.5, 0.4515], ["Si", 0.0, 0.8333, 0.4515], ["Si", 0.0, 0.3333, 0.4515], ["C", 1.0, 0.5, 0.4373], ["C", 0.1667, 0.8333, 0.4373], ["C", 0.0, 0.0, 0.4373], ["C", 0.1667, 0.3333, 0.4373], ["C", 0.3333, 0.6667, 0.4373], ["C", 0.3333, 0.1667, 0.4373], ["C", 0.5, 0.5, 0.4373], ["C", 0.6667, 0.8333, 0.4373], ["C", 0.5, 1.0, 0.4373], ["C", 0.6667, 0.3333, 0.4373], ["C", 0.8333, 0.6667, 0.4373], ["C", 0.8333, 0.1667, 0.4373], ["Si", 1.0, 0.5, 0.3942], ["Si", 0.1667, 0.8333, 0.3942], ["Si", 0.0, 0.0, 0.3942], ["Si", 0.1667, 0.3333, 0.3942], ["Si", 0.3333, 0.6667, 0.3942], ["Si", 0.3333, 0.1667, 0.3942], ["Si", 0.5, 0.5, 0.3942], ["Si", 0.6667, 0.8333, 0.3942], ["Si", 0.5, 1.0, 0.3942], ["Si", 0.6667, 0.3333, 0.3942], ["Si", 0.8333, 0.6667, 0.3942], ["Si", 0.8333, 0.1667, 0.3942], ["C", 0.1667, 0.6667, 0.3799], ["C", 0.3333, 0.0, 0.3799], ["C", 0.1667, 0.1667, 0.3799], ["C", 0.3333, 0.5, 0.3799], ["C", 0.5, 0.8333, 0.3799], ["C", 0.5, 0.3333, 0.3799], ["C", 0.6667, 0.6667, 0.3799], ["C", 0.8333, 0.0, 0.3799], ["C", 0.6667, 0.1667, 0.3799], ["C", 0.8333, 0.5, 0.3799], ["C", 0.0, 0.8333, 0.3799], ["C", 0.0, 0.3333, 0.3799], ["H", 0.1667, 0.6667, 0.3556], ["H", 0.3333, 0.0, 0.3556], ["H", 0.1667, 0.1667, 0.3556], ["H", 0.3333, 0.5, 0.3556], ["H", 0.5, 0.8333, 0.3556], ["H", 0.5, 0.3333, 0.3556], ["H", 0.6667, 0.6667, 0.3556], ["H", 0.8333, 0.0, 0.3556], ["H", 0.6667, 0.1667, 0.3556], ["H", 0.8333, 0.5, 0.3556], ["H", 0.0, 0.8333, 0.3556], ["H", 0.0, 0.3333, 0.3556], ["Si", 0.9981, 0.4983, 0.0009], ["Si", 0.17, 0.8339, 0.0008], ["Si", 0.0034, 0.0037, 0.9995], ["Si", 0.171, 0.3357, 0.9989], ["Si", 0.3349, 0.665, 0.9995], ["Si", 0.334, 0.168, 0.0005], ["Si", 0.5037, 0.5024, 0.9997], ["Si", 0.6721, 0.8343, 0.9979], ["Si", 0.5035, 0.005, 0.9987], ["Si", 0.669, 0.3372, 0.0011], ["Si", 0.8353, 0.6682, 0.9993], ["Si", 0.8339, 0.1662, 0.9997], ["C", 0.168, 0.6661, 0.0142], ["C", 0.3359, 0.0007, 0.0143], ["C", 0.1682, 0.1686, 0.0143], ["C", 0.3365, 0.5013, 0.0143], ["C", 0.5032, 0.8354, 0.012], ["C", 0.501, 0.3349, 0.0142], ["C", 0.6691, 0.6689, 0.014], ["C", 0.8348, 0.0008, 0.0138], ["C", 0.6691, 0.1686, 0.0142], ["C", 0.835, 0.5025, 0.0149], ["C", 0.0033, 0.8357, 0.0134], ["C", 0.001, 0.3323, 0.0135], ["Si", 0.167, 0.6666, 0.0573], ["Si", 0.3339, 0.0, 0.0572], ["Si", 0.1667, 0.1671, 0.0571], ["Si", 0.334, 0.5002, 0.0571], ["Si", 0.5008, 0.8337, 0.0562], ["Si", 0.5, 0.3338, 0.0572], ["Si", 0.6669, 0.6673, 0.0569], ["Si", 0.8333, 0.0, 0.0569], ["Si", 0.6671, 0.1667, 0.0572], ["Si", 0.8335, 0.5006, 0.0575], ["Si", 0.0005, 0.8339, 0.0569], ["Si", 0.0001, 0.3327, 0.0569], ["C", 0.1667, 0.5, 0.0715], ["C", 0.3333, 0.8333, 0.0715], ["C", 0.1667, 1.0, 0.0715], ["C", 0.3333, 0.3333, 0.0715], ["C", 0.5, 0.6667, 0.0715], ["C", 0.5, 0.1667, 0.0715], ["C", 0.6667, 0.5, 0.0715], ["C", 0.8333, 0.8333, 0.0715], ["C", 0.6667, 1.0, 0.0715], ["C", 0.8333, 0.3333, 0.0715], ["C", 0.0, 0.6667, 0.0715], ["C", 0.0, 0.1667, 0.0715], ["Si", 0.1667, 0.5, 0.1145], ["Si", 0.3333, 0.8333, 0.1145], ["Si", 0.1667, 1.0, 0.1145], ["Si", 0.3333, 0.3333, 0.1145], ["Si", 0.5, 0.6667, 0.1145], ["Si", 0.5, 0.1667, 0.1145], ["Si", 0.6667, 0.5, 0.1145], ["Si", 0.8333, 0.8333, 0.1145], ["Si", 0.6667, 1.0, 0.1145], ["Si", 0.8333, 0.3333, 0.1145], ["Si", 0.0, 0.6667, 0.1145], ["Si", 0.0, 0.1667, 0.1145], ["C", 0.1667, 0.6667, 0.1289], ["C", 0.3333, 0.0, 0.1289], ["C", 0.1667, 0.1667, 0.1289], ["C", 0.3333, 0.5, 0.1289], ["C", 0.5, 0.8333, 0.1289], ["C", 0.5, 0.3333, 0.1289], ["C", 0.6667, 0.6667, 0.1289], ["C", 0.8333, 0.0, 0.1289], ["C", 0.6667, 0.1667, 0.1289], ["C", 0.8333, 0.5, 0.1289], ["C", 0.0, 0.8333, 0.1289], ["C", 0.0, 0.3333, 0.1289], ["Si", 0.1667, 0.6667, 0.1718], ["Si", 0.3333, 0.0, 0.1718], ["Si", 0.1667, 0.1667, 0.1718], ["Si", 0.3333, 0.5, 0.1718], ["Si", 0.5, 0.8333, 0.1718], ["Si", 0.5, 0.3333, 0.1718], ["Si", 0.6667, 0.6667, 0.1718], ["Si", 0.8333, 0.0, 0.1718], ["Si", 0.6667, 0.1667, 0.1718], ["Si", 0.8333, 0.5, 0.1718], ["Si", 0.0, 0.8333, 0.1718], ["Si", 0.0, 0.3333, 0.1718], ["C", 1.0, 0.5, 0.186], ["C", 0.1667, 0.8333, 0.186], ["C", 0.0, 0.0, 0.186], ["C", 0.1667, 0.3333, 0.186], ["C", 0.3333, 0.6667, 0.186], ["C", 0.3333, 0.1667, 0.186], ["C", 0.5, 0.5, 0.186], ["C", 0.6667, 0.8333, 0.186], ["C", 0.5, 1.0, 0.186], ["C", 0.6667, 0.3333, 0.186], ["C", 0.8333, 0.6667, 0.186], ["C", 0.8333, 0.1667, 0.186], ["Si", 1.0, 0.5, 0.2291], ["Si", 0.1667, 0.8333, 0.2291], ["Si", 0.0, 0.0, 0.2291], ["Si", 0.1667, 0.3333, 0.2291], ["Si", 0.3333, 0.6667, 0.2291], ["Si", 0.3333, 0.1667, 0.2291], ["Si", 0.5, 0.5, 0.2291], ["Si", 0.6667, 0.8333, 0.2291], ["Si", 0.5, 1.0, 0.2291], ["Si", 0.6667, 0.3333, 0.2291], ["Si", 0.8333, 0.6667, 0.2291], ["Si", 0.8333, 0.1667, 0.2291], ["C", 0.1667, 0.6667, 0.2434], ["C", 0.3333, 0.0, 0.2434], ["C", 0.1667, 0.1667, 0.2434], ["C", 0.3333, 0.5, 0.2434], ["C", 0.5, 0.8333, 0.2434], ["C", 0.5, 0.3333, 0.2434], ["C", 0.6667, 0.6667, 0.2434], ["C", 0.8333, 0.0, 0.2434], ["C", 0.6667, 0.1667, 0.2434], ["C", 0.8333, 0.5, 0.2434], ["C", 0.0, 0.8333, 0.2434], ["C", 0.0, 0.3333, 0.2434], ["H", 0.1667, 0.6667, 0.2678], ["H", 0.3333, 0.0, 0.2678], ["H", 0.1667, 0.1667, 0.2678], ["H", 0.3333, 0.5, 0.2678], ["H", 0.5, 0.8333, 0.2678], ["H", 0.5, 0.3333, 0.2678], ["H", 0.6667, 0.6667, 0.2678], ["H", 0.8333, 0.0, 0.2678], ["H", 0.6667, 0.1667, 0.2678], ["H", 0.8333, 0.5, 0.2678], ["H", 0.0, 0.8333, 0.2678], ["H", 0.0, 0.3333, 0.2678], ["O", 0.998, 0.0115, 0.9623], ["O", 0.8215, 0.8348, 0.9046], ["Zr", 0.2484, 0.8945, 0.8148], ["O", 0.6216, 0.3476, 0.7179], ["O", 0.7832, 0.4564, 0.826], ["O", 0.696, 0.0494, 0.901], ["Zr", 0.217, 0.6571, 0.7446], ["O", 0.8217, 0.1562, 0.961], ["Zr", 0.8555, 0.0024, 0.9328], ["O", 0.4318, 0.068, 0.7255], ["O", 0.5005, 0.501, 0.6605], ["O", 0.2643, 0.5609, 0.8349], ["O", 0.2257, 0.729, 0.7883], ["Zr", 0.3734, 0.5357, 0.6973], ["O", 0.9817, 0.4073, 0.8508], ["O", 0.4156, 0.6813, 0.7338], ["O", 0.3363, 0.6456, 0.6628], ["O", 0.2169, 0.2663, 0.8382], ["O", 0.6795, 0.0352, 0.7137], ["O", 0.3402, 0.3287, 0.9019], ["O", 0.0578, 0.6542, 0.8973], ["O", 0.3458, 0.8489, 0.9041], ["O", 0.6759, 0.3414, 0.9641], ["Zr", 0.7593, 0.0407, 0.8016], ["Zr", 0.3444, 0.4467, 0.8099], ["O", 0.1479, 0.47, 0.7191], ["O", 0.0994, 0.6913, 0.8394], ["O", 0.7635, 0.631, 0.7737], ["O", 0.743, 0.8307, 0.8285], ["O", 0.8154, 0.8458, 0.7222], ["Zr", 0.2405, 0.6774, 0.8705], ["O", 0.8524, 0.6034, 0.7165], ["O", 0.8564, 0.6996, 0.8526], ["Zr", 0.3174, 0.0125, 0.9345], ["O", 0.6469, 0.8956, 0.7723], ["O", 0.5077, 0.0272, 0.9614], ["O", 0.1506, 0.7574, 0.7211], ["O", 0.9941, 0.0051, 0.6626], ["O", 0.1433, 0.836, 0.6612], ["Zr", 0.5981, 0.1502, 0.697], ["O", 0.9944, 0.5078, 0.6594], ["O", 0.1928, 0.014, 0.9014], ["O", 0.971, 0.1129, 0.8931], ["O", 0.3844, 0.8619, 0.8454], ["Zr", 0.5921, 0.2637, 0.8188], ["Zr", 0.9762, 0.2873, 0.7532], ["O", 0.4409, 0.0615, 0.7955], ["Zr", 0.874, 0.2072, 0.8703], ["O", 0.5739, 0.586, 0.7146], ["O", 0.6775, 0.8456, 0.6609], ["O", 0.2142, 0.5394, 0.9066], ["O", 0.432, 0.1397, 0.852], ["O", 0.6659, 0.336, 0.6607], ["Zr", 0.779, 0.4557, 0.7504], ["O", 0.1854, 0.3461, 0.9624], ["O", 0.1084, 0.9791, 0.8397], ["O", 0.8299, 0.6665, 0.9628], ["O", 0.3252, 0.1742, 0.6607], ["Zr", 0.8759, 0.5315, 0.8726], ["O", 0.3208, 0.6511, 0.962], ["O", 0.5818, 0.3197, 0.7756], ["O", 0.6924, 0.84, 0.9603], ["O", 0.5151, 0.6327, 0.9104], ["O", 0.7261, 0.5178, 0.9003], ["Zr", 0.51, 0.0131, 0.8767], ["O", 0.2928, 0.2672, 0.7819], ["Zr", 0.0686, 0.521, 0.8108], ["O", 0.1347, 0.0038, 0.7173], ["O", 0.1822, 0.8303, 0.9623], ["Zr", 0.3405, 0.4732, 0.93], ["Zr", 0.6366, 0.7263, 0.7507], ["O", 0.1474, 0.4081, 0.7855], ["Zr", 0.6739, 0.5088, 0.687], ["O", 0.5083, 0.0236, 0.6609], ["Zr", 0.6989, 0.616, 0.8172], ["Zr", 0.9024, 0.9048, 0.8609], ["Zr", 0.1093, 0.1159, 0.8037], ["Zr", 0.8085, 0.9838, 0.693], ["O", 0.3168, 0.3385, 0.7153], ["O", 0.8371, 0.176, 0.6608], ["O", 0.5096, 0.509, 0.9622], ["Zr", 0.6902, 0.2147, 0.9343], ["O", 0.5189, 0.4197, 0.8294], ["O", 0.9239, 0.0955, 0.8351], ["O", 0.3272, 0.1568, 0.9636], ["O", 0.1619, 0.3381, 0.6618], ["O", 0.9888, 0.5068, 0.7661], ["Zr", 0.0206, 0.8071, 0.6977], ["Zr", 0.9911, 0.3586, 0.6856], ["O", 0.8519, 0.3291, 0.7208], ["O", 0.994, 0.1828, 0.712], ["Zr", 0.1494, 0.6424, 0.9378], ["O", 0.9503, 0.1029, 0.7758], ["O", 0.6812, 0.1271, 0.8416], ["Zr", 0.687, 0.6394, 0.9284], ["O", 0.8373, 0.6757, 0.6609], ["O", 0.9966, 0.4996, 0.9635], ["O", 0.522, 0.6115, 0.7916], ["Zr", 0.2796, 0.1783, 0.8725], ["O", 0.5032, 0.1471, 0.9094], ["Zr", 0.1827, 0.1705, 0.6913], ["O", 0.8028, 0.2354, 0.7831], ["O", 0.1804, 0.9884, 0.7824], ["O", 0.8254, 0.3326, 0.8992], ["Zr", 0.3776, 0.1441, 0.7595]]}, "structure_after_r2scan": {"lattice_angstrom": [[9.228, 5.328, 0.0], [-9.228, 5.328, 0.0], [0.0, 0.0, 43.965]], "sites_fractional": [["Si", 0.9982, 0.5039, 0.6224], ["Si", 0.1634, 0.8339, 0.6238], ["Si", 0.9955, 0.9995, 0.6238], ["Si", 0.1652, 0.334, 0.6233], ["Si", 0.3322, 0.6633, 0.6258], ["Si", 0.3305, 0.1656, 0.6237], ["Si", 0.4972, 0.4986, 0.6227], ["Si", 0.6643, 0.834, 0.6239], ["Si", 0.4968, 0.0004, 0.6237], ["Si", 0.664, 0.3315, 0.6228], ["Si", 0.8326, 0.669, 0.623], ["Si", 0.8307, 0.167, 0.6226], ["C", 0.1677, 0.6683, 0.61], ["C", 0.3305, 0.9996, 0.6093], ["C", 0.1633, 0.1663, 0.6096], ["C", 0.3313, 0.4987, 0.6092], ["C", 0.4966, 0.8321, 0.6104], ["C", 0.4979, 0.3322, 0.6091], ["C", 0.6645, 0.6669, 0.6094], ["C", 0.8311, 0.0007, 0.6091], ["C", 0.665, 0.1664, 0.6089], ["C", 0.8304, 0.5006, 0.6089], ["C", 0.9976, 0.8347, 0.609], ["C", 0.9988, 0.3349, 0.6093], ["Si", 0.1676, 0.6673, 0.5666], ["Si", 0.3327, 0.9997, 0.5664], ["Si", 0.1659, 0.1664, 0.5664], ["Si", 0.3329, 0.4998, 0.5662], ["Si", 0.4989, 0.8327, 0.5668], ["Si", 0.4995, 0.3329, 0.5661], ["Si", 0.6663, 0.6667, 0.5663], ["Si", 0.833, 0.0, 0.5662], ["Si", 0.6663, 0.1665, 0.566], ["Si", 0.8326, 0.5001, 0.566], ["Si", 0.9995, 0.8337, 0.5662], ["Si", 1.0, 0.3335, 0.5661], ["C", 0.1667, 0.5, 0.5518], ["C", 0.3333, 0.8333, 0.5518], ["C", 0.1667, 1.0, 0.5518], ["C", 0.3333, 0.3333, 0.5518], ["C", 0.5, 0.6667, 0.5518], ["C", 0.5, 0.1667, 0.5518], ["C", 0.6667, 0.5, 0.5518], ["C", 0.8333, 0.8333, 0.5518], ["C", 0.6667, 1.0, 0.5518], ["C", 0.8333, 0.3333, 0.5518], ["C", 0.0, 0.6667, 0.5518], ["C", 0.0, 0.1667, 0.5518], ["Si", 0.1667, 0.5, 0.5088], ["Si", 0.3333, 0.8333, 0.5088], ["Si", 0.1667, 1.0, 0.5088], ["Si", 0.3333, 0.3333, 0.5088], ["Si", 0.5, 0.6667, 0.5088], ["Si", 0.5, 0.1667, 0.5088], ["Si", 0.6667, 0.5, 0.5088], ["Si", 0.8333, 0.8333, 0.5088], ["Si", 0.6667, 1.0, 0.5088], ["Si", 0.8333, 0.3333, 0.5088], ["Si", 0.0, 0.6667, 0.5088], ["Si", 0.0, 0.1667, 0.5088], ["C", 0.1667, 0.6667, 0.4944], ["C", 0.3333, 0.0, 0.4944], ["C", 0.1667, 0.1667, 0.4944], ["C", 0.3333, 0.5, 0.4944], ["C", 0.5, 0.8333, 0.4944], ["C", 0.5, 0.3333, 0.4944], ["C", 0.6667, 0.6667, 0.4944], ["C", 0.8333, 0.0, 0.4944], ["C", 0.6667, 0.1667, 0.4944], ["C", 0.8333, 0.5, 0.4944], ["C", 0.0, 0.8333, 0.4944], ["C", 0.0, 0.3333, 0.4944], ["Si", 0.1667, 0.6667, 0.4515], ["Si", 0.3333, 0.0, 0.4515], ["Si", 0.1667, 0.1667, 0.4515], ["Si", 0.3333, 0.5, 0.4515], ["Si", 0.5, 0.8333, 0.4515], ["Si", 0.5, 0.3333, 0.4515], ["Si", 0.6667, 0.6667, 0.4515], ["Si", 0.8333, 0.0, 0.4515], ["Si", 0.6667, 0.1667, 0.4515], ["Si", 0.8333, 0.5, 0.4515], ["Si", 0.0, 0.8333, 0.4515], ["Si", 0.0, 0.3333, 0.4515], ["C", 1.0, 0.5, 0.4373], ["C", 0.1667, 0.8333, 0.4373], ["C", 0.0, 0.0, 0.4373], ["C", 0.1667, 0.3333, 0.4373], ["C", 0.3333, 0.6667, 0.4373], ["C", 0.3333, 0.1667, 0.4373], ["C", 0.5, 0.5, 0.4373], ["C", 0.6667, 0.8333, 0.4373], ["C", 0.5, 1.0, 0.4373], ["C", 0.6667, 0.3333, 0.4373], ["C", 0.8333, 0.6667, 0.4373], ["C", 0.8333, 0.1667, 0.4373], ["Si", 1.0, 0.5, 0.3942], ["Si", 0.1667, 0.8333, 0.3942], ["Si", 0.0, 0.0, 0.3942], ["Si", 0.1667, 0.3333, 0.3942], ["Si", 0.3333, 0.6667, 0.3942], ["Si", 0.3333, 0.1667, 0.3942], ["Si", 0.5, 0.5, 0.3942], ["Si", 0.6667, 0.8333, 0.3942], ["Si", 0.5, 1.0, 0.3942], ["Si", 0.6667, 0.3333, 0.3942], ["Si", 0.8333, 0.6667, 0.3942], ["Si", 0.8333, 0.1667, 0.3942], ["C", 0.1667, 0.6667, 0.3799], ["C", 0.3333, 0.0, 0.3799], ["C", 0.1667, 0.1667, 0.3799], ["C", 0.3333, 0.5, 0.3799], ["C", 0.5, 0.8333, 0.3799], ["C", 0.5, 0.3333, 0.3799], ["C", 0.6667, 0.6667, 0.3799], ["C", 0.8333, 0.0, 0.3799], ["C", 0.6667, 0.1667, 0.3799], ["C", 0.8333, 0.5, 0.3799], ["C", 0.0, 0.8333, 0.3799], ["C", 0.0, 0.3333, 0.3799], ["H", 0.1667, 0.6667, 0.3556], ["H", 0.3333, 0.0, 0.3556], ["H", 0.1667, 0.1667, 0.3556], ["H", 0.3333, 0.5, 0.3556], ["H", 0.5, 0.8333, 0.3556], ["H", 0.5, 0.3333, 0.3556], ["H", 0.6667, 0.6667, 0.3556], ["H", 0.8333, 0.0, 0.3556], ["H", 0.6667, 0.1667, 0.3556], ["H", 0.8333, 0.5, 0.3556], ["H", 0.0, 0.8333, 0.3556], ["H", 0.0, 0.3333, 0.3556], ["Si", 0.9976, 0.4973, 0.0009], ["Si", 0.1691, 0.8328, 0.0008], ["Si", 0.0029, 0.0029, 0.9997], ["Si", 0.1703, 0.3346, 0.999], ["Si", 0.3345, 0.664, 0.9995], ["Si", 0.3332, 0.1669, 0.0006], ["Si", 0.5031, 0.5013, 0.9999], ["Si", 0.6714, 0.8331, 0.998], ["Si", 0.503, 0.0041, 0.9988], ["Si", 0.6684, 0.3363, 0.0011], ["Si", 0.8347, 0.6671, 0.9994], ["Si", 0.8336, 0.1655, 0.9998], ["C", 0.1675, 0.6653, 0.0141], ["C", 0.3351, 0.9999, 0.0142], ["C", 0.1678, 0.1679, 0.0143], ["C", 0.3361, 0.5005, 0.0143], ["C", 0.5027, 0.8346, 0.0118], ["C", 0.5005, 0.3338, 0.0142], ["C", 0.6686, 0.6678, 0.014], ["C", 0.8344, 0.0001, 0.0138], ["C", 0.6688, 0.1679, 0.0142], ["C", 0.8346, 0.5015, 0.0149], ["C", 0.0027, 0.8348, 0.0134], ["C", 0.0007, 0.3317, 0.0135], ["Si", 0.1668, 0.6663, 0.0573], ["Si", 0.3337, 0.9998, 0.0572], ["Si", 0.1667, 0.1669, 0.0571], ["Si", 0.3339, 0.5, 0.0571], ["Si", 0.5007, 0.8335, 0.0563], ["Si", 0.4998, 0.3335, 0.0572], ["Si", 0.6668, 0.667, 0.0569], ["Si", 0.8332, 0.9998, 0.0569], ["Si", 0.667, 0.1666, 0.0572], ["Si", 0.8334, 0.5004, 0.0574], ["Si", 0.0004, 0.8337, 0.0569], ["Si", 0.9999, 0.3325, 0.0569], ["C", 0.1667, 0.5, 0.0715], ["C", 0.3333, 0.8333, 0.0715], ["C", 0.1667, 1.0, 0.0715], ["C", 0.3333, 0.3333, 0.0715], ["C", 0.5, 0.6667, 0.0715], ["C", 0.5, 0.1667, 0.0715], ["C", 0.6667, 0.5, 0.0715], ["C", 0.8333, 0.8333, 0.0715], ["C", 0.6667, 1.0, 0.0715], ["C", 0.8333, 0.3333, 0.0715], ["C", 0.0, 0.6667, 0.0715], ["C", 0.0, 0.1667, 0.0715], ["Si", 0.1667, 0.5, 0.1145], ["Si", 0.3333, 0.8333, 0.1145], ["Si", 0.1667, 1.0, 0.1145], ["Si", 0.3333, 0.3333, 0.1145], ["Si", 0.5, 0.6667, 0.1145], ["Si", 0.5, 0.1667, 0.1145], ["Si", 0.6667, 0.5, 0.1145], ["Si", 0.8333, 0.8333, 0.1145], ["Si", 0.6667, 1.0, 0.1145], ["Si", 0.8333, 0.3333, 0.1145], ["Si", 0.0, 0.6667, 0.1145], ["Si", 0.0, 0.1667, 0.1145], ["C", 0.1667, 0.6667, 0.1289], ["C", 0.3333, 0.0, 0.1289], ["C", 0.1667, 0.1667, 0.1289], ["C", 0.3333, 0.5, 0.1289], ["C", 0.5, 0.8333, 0.1289], ["C", 0.5, 0.3333, 0.1289], ["C", 0.6667, 0.6667, 0.1289], ["C", 0.8333, 0.0, 0.1289], ["C", 0.6667, 0.1667, 0.1289], ["C", 0.8333, 0.5, 0.1289], ["C", 0.0, 0.8333, 0.1289], ["C", 0.0, 0.3333, 0.1289], ["Si", 0.1667, 0.6667, 0.1718], ["Si", 0.3333, 0.0, 0.1718], ["Si", 0.1667, 0.1667, 0.1718], ["Si", 0.3333, 0.5, 0.1718], ["Si", 0.5, 0.8333, 0.1718], ["Si", 0.5, 0.3333, 0.1718], ["Si", 0.6667, 0.6667, 0.1718], ["Si", 0.8333, 0.0, 0.1718], ["Si", 0.6667, 0.1667, 0.1718], ["Si", 0.8333, 0.5, 0.1718], ["Si", 0.0, 0.8333, 0.1718], ["Si", 0.0, 0.3333, 0.1718], ["C", 1.0, 0.5, 0.186], ["C", 0.1667, 0.8333, 0.186], ["C", 0.0, 0.0, 0.186], ["C", 0.1667, 0.3333, 0.186], ["C", 0.3333, 0.6667, 0.186], ["C", 0.3333, 0.1667, 0.186], ["C", 0.5, 0.5, 0.186], ["C", 0.6667, 0.8333, 0.186], ["C", 0.5, 1.0, 0.186], ["C", 0.6667, 0.3333, 0.186], ["C", 0.8333, 0.6667, 0.186], ["C", 0.8333, 0.1667, 0.186], ["Si", 1.0, 0.5, 0.2291], ["Si", 0.1667, 0.8333, 0.2291], ["Si", 0.0, 0.0, 0.2291], ["Si", 0.1667, 0.3333, 0.2291], ["Si", 0.3333, 0.6667, 0.2291], ["Si", 0.3333, 0.1667, 0.2291], ["Si", 0.5, 0.5, 0.2291], ["Si", 0.6667, 0.8333, 0.2291], ["Si", 0.5, 1.0, 0.2291], ["Si", 0.6667, 0.3333, 0.2291], ["Si", 0.8333, 0.6667, 0.2291], ["Si", 0.8333, 0.1667, 0.2291], ["C", 0.1667, 0.6667, 0.2434], ["C", 0.3333, 0.0, 0.2434], ["C", 0.1667, 0.1667, 0.2434], ["C", 0.3333, 0.5, 0.2434], ["C", 0.5, 0.8333, 0.2434], ["C", 0.5, 0.3333, 0.2434], ["C", 0.6667, 0.6667, 0.2434], ["C", 0.8333, 0.0, 0.2434], ["C", 0.6667, 0.1667, 0.2434], ["C", 0.8333, 0.5, 0.2434], ["C", 0.0, 0.8333, 0.2434], ["C", 0.0, 0.3333, 0.2434], ["H", 0.1667, 0.6667, 0.2678], ["H", 0.3333, 0.0, 0.2678], ["H", 0.1667, 0.1667, 0.2678], ["H", 0.3333, 0.5, 0.2678], ["H", 0.5, 0.8333, 0.2678], ["H", 0.5, 0.3333, 0.2678], ["H", 0.6667, 0.6667, 0.2678], ["H", 0.8333, 0.0, 0.2678], ["H", 0.6667, 0.1667, 0.2678], ["H", 0.8333, 0.5, 0.2678], ["H", 0.0, 0.8333, 0.2678], ["H", 0.0, 0.3333, 0.2678], ["O", 0.9984, 0.0104, 0.9623], ["O", 0.8204, 0.8315, 0.905], ["Zr", 0.2517, 0.8896, 0.8153], ["O", 0.6207, 0.3431, 0.7183], ["O", 0.7841, 0.4515, 0.8268], ["O", 0.6981, 0.0467, 0.9016], ["Zr", 0.215, 0.6492, 0.745], ["O", 0.8207, 0.1542, 0.9611], ["Zr", 0.8556, 0.0004, 0.9332], ["O", 0.4184, 0.0662, 0.7248], ["O", 0.4987, 0.4959, 0.6604], ["O", 0.2645, 0.5546, 0.8353], ["O", 0.2258, 0.7258, 0.7885], ["Zr", 0.368, 0.5258, 0.6966], ["O", 0.9842, 0.4038, 0.8514], ["O", 0.4126, 0.6746, 0.7335], ["O", 0.3341, 0.6402, 0.6626], ["O", 0.2167, 0.2589, 0.8379], ["O", 0.6729, 0.0353, 0.7127], ["O", 0.3375, 0.3238, 0.9019], ["O", 0.0584, 0.6492, 0.8976], ["O", 0.3463, 0.8444, 0.9044], ["O", 0.6743, 0.3397, 0.9639], ["Zr", 0.7584, 0.0326, 0.8022], ["Zr", 0.3421, 0.4407, 0.8104], ["O", 0.1473, 0.4626, 0.7194], ["O", 0.1016, 0.6878, 0.8397], ["O", 0.7618, 0.6233, 0.7741], ["O", 0.7453, 0.827, 0.8282], ["O", 0.7957, 0.8401, 0.7231], ["Zr", 0.241, 0.6714, 0.871], ["O", 0.8492, 0.5995, 0.7164], ["O", 0.854, 0.694, 0.8531], ["Zr", 0.3182, 0.0111, 0.9352], ["O", 0.6406, 0.8908, 0.7729], ["O", 0.5072, 0.0261, 0.9614], ["O", 0.1498, 0.7456, 0.72], ["O", 0.9889, 0.0017, 0.662], ["O", 0.1465, 0.8326, 0.6605], ["Zr", 0.5843, 0.1427, 0.6961], ["O", 0.9924, 0.5029, 0.6597], ["O", 0.1944, 0.0096, 0.9014], ["O", 0.9728, 0.1091, 0.8935], ["O", 0.387, 0.8557, 0.8458], ["Zr", 0.5942, 0.2578, 0.8197], ["Zr", 0.9754, 0.2809, 0.7536], ["O", 0.4451, 0.059, 0.7962], ["Zr", 0.8763, 0.2033, 0.8706], ["O", 0.5663, 0.574, 0.7151], ["O", 0.6744, 0.8423, 0.6608], ["O", 0.2134, 0.5351, 0.9071], ["O", 0.4331, 0.1325, 0.8527], ["O", 0.6613, 0.331, 0.6607], ["Zr", 0.7801, 0.4537, 0.7505], ["O", 0.183, 0.3435, 0.9624], ["O", 0.1081, 0.9721, 0.8399], ["O", 0.8304, 0.6652, 0.9628], ["O", 0.3219, 0.1667, 0.6606], ["Zr", 0.8755, 0.5273, 0.8733], ["O", 0.3206, 0.649, 0.962], ["O", 0.5862, 0.3155, 0.7764], ["O", 0.692, 0.8375, 0.9603], ["O", 0.5136, 0.6271, 0.9101], ["O", 0.7268, 0.5149, 0.9012], ["Zr", 0.5109, 0.0065, 0.8775], ["O", 0.2896, 0.2624, 0.7814], ["Zr", 0.0675, 0.5164, 0.8114], ["O", 0.1168, 0.9875, 0.716], ["O", 0.1819, 0.8284, 0.9623], ["Zr", 0.3392, 0.4687, 0.9305], ["Zr", 0.6236, 0.7184, 0.7509], ["O", 0.1486, 0.4067, 0.7855], ["Zr", 0.6698, 0.5034, 0.6872], ["O", 0.5014, 0.0161, 0.6604], ["Zr", 0.6986, 0.6099, 0.8173], ["Zr", 0.9026, 0.8991, 0.8612], ["Zr", 0.1082, 0.1077, 0.8038], ["Zr", 0.8021, 0.9794, 0.693], ["O", 0.3115, 0.3279, 0.7143], ["O", 0.8356, 0.1733, 0.6607], ["O", 0.5084, 0.5066, 0.9623], ["Zr", 0.6905, 0.2138, 0.9347], ["O", 0.5182, 0.4127, 0.8296], ["O", 0.9252, 0.0898, 0.8357], ["O", 0.3267, 0.156, 0.9635], ["O", 0.1602, 0.3335, 0.6619], ["O", 0.9884, 0.5034, 0.7667], ["Zr", 0.021, 0.7944, 0.6963], ["Zr", 0.988, 0.3532, 0.6859], ["O", 0.8551, 0.3283, 0.7217], ["O", 0.9893, 0.176, 0.7121], ["Zr", 0.1491, 0.6401, 0.9382], ["O", 0.9498, 0.0951, 0.7762], ["O", 0.683, 0.1221, 0.8421], ["Zr", 0.6865, 0.6373, 0.929], ["O", 0.8343, 0.669, 0.6608], ["O", 0.9953, 0.4972, 0.9634], ["O", 0.5206, 0.6047, 0.7924], ["Zr", 0.2805, 0.1738, 0.8727], ["O", 0.5035, 0.143, 0.9095], ["Zr", 0.1761, 0.159, 0.6907], ["O", 0.8064, 0.2294, 0.784], ["O", 0.1861, 0.9862, 0.7828], ["O", 0.8238, 0.328, 0.8989], ["Zr", 0.383, 0.146, 0.7608]]}, "definitions": "The barrier for holes is the channel's valence edge less the insulator's, and that for electrons is the insulator's conduction edge less the channel's. By our own rule, the glass's valence edge passes over one filled level for every 20 anions, which in oxides usually puts it 0.2 to 0.7 eV under the highest, and with nitrogen can put it further. Its conduction edge passes over up to as many empty levels that are spread over fewer than ten atoms.", "run_times": ["r²SCAN and HSE06 on the channel's crystal (8 atoms): 8 s on 16 vCPUs (Intel Xeon).", "melt, quench and vibrations of the glass with PET-MAD, 6 runs (99 atoms): 888 to 1,535 s each on 4 vCPUs (AMD EPYC, Intel Xeon).", "r²SCAN relaxation of the glass in the DFT code, 6 runs (99 atoms): 70 to 394 s each on 16 vCPUs (AMD EPYC, Intel Xeon).", "levels of the glass in the DFT code, once with HSE06 and twice with dielectric-dependent PBE0, 6 runs (99 atoms): 195 to 486 s each on 16 vCPUs (AMD EPYC, Intel Xeon).", "melt and quench of the insulator on the channel with PET-MAD, 10 runs (273 atoms): 609 to 1,631 s each on 16 vCPUs (AMD EPYC, Intel Xeon).", "r²SCAN relaxation of the stack in the DFT code, 10 runs (369 atoms): 152 to 483 s each on 16 vCPUs (AMD EPYC, Intel Xeon)."]}